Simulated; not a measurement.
{"material": "amorphous As₂₄S₇₆", "nominal_atomic_percent": {"As": 24.0, "S": 76.0}, "how_its_cells_were_made": "A learned potential (a NEP) cooled 6 melts of about 100 atoms (starting temperature 1200 K) at 0.7 K/ps, under 0.3 GPa, and another, PET-MAD, annealed them. VASP, in r²SCAN+rVV10 without spin, then relaxed each glass's atoms and volume at 0 K. The melts were cooled under a load, which was chosen to bring six trial glasses near their measured densities. So fast a quench leaves more disorder than a real glass has, and the composition may really crystallise or unmix.", "cells": 6, "density": {"method": "The volume that VASP's r²SCAN+rVV10 gave after the learned potential's quench.", "known_error": "It was about 4% under the measured density in 32 chalcogenide glasses and films.", "g_per_cm3": 2.66}, "thermal_conductivity": {"method": "Calculated by the harmonic theory of Allen and Feldman, in r²SCAN+rVV10 without spin, by our plane-wave PAW DFT code. That relaxed each cell's atoms again at its volume, to 0.003 eV/Å, and found its force constants by perturbation theory, at 300 eV and Γ. They were interpolated to 4×4×4 wavevectors, with the long-ranged forces of the Born charges. Those forces are left out in cells 1, 4 and 6, where the filled and empty levels at that k-point, which may be a defect's, lie within 0.5 eV, and the levels there are smeared by 0.05 eV. A mode's diffusivity sums its couplings to the others by the heat flux, and we gave that sum's delta function a Gaussian's standard deviation of 0.57 to 0.61 meV, which is four spacings of the lower half of the modes. The modes have Bose–Einstein statistics, and the structure is frozen at every temperature. Anharmonicity, the long free paths of sound waves, any electrons' heat and a film's interfaces are left out.", "known_error": "It usually reads low, and it failed its check on changes. For about 35 chalcogenide glasses and films at room temperature, it gave a median of about 0.75 of the measured value, and 0.6 to 1.15 for eight in ten. Most bulk selenides read about 0.7, as did Ge₂Sb₂Te₅, the best-measured film, while one laboratory's films and two Te-rich glasses mostly read high. It followed the changes among bulk Ge–Ga–Se glasses, but among like tellurides it did worse than assuming none. Other temperatures are unchecked, and many such glasses soften or crystallise below 600 K.", "numerical_tests": "In tests on about ten chalcogenide cells, another k-point moved the value at 300 K by up to 4%, and the recommended 500 eV by about 1% at most. Leaving out the Born charges' forces lowered it by 2 to 6%. VASP's force constants, with our own sum, gave 7% more in one cell. Twice the atoms moved GeSe₂'s by −1 ± 3%.", "cautions": ["Some of these results are doubtful; see the notes after them."], "at_300_k_w_per_m_k": 0.167, "its_standard_error_over_the_cells": 0.002, "by_cell_at_300_k_w_per_m_k": {"1": 0.162, "2": 0.166, "3": 0.165, "4": 0.171, "5": 0.175, "6": 0.165}, "thermal_diffusivity_at_300_k_mm2_per_s": 0.12, "by_temperature_w_per_m_k": {"100 K": 0.146, "150 K": 0.157, "200 K": 0.163, "250 K": 0.166, "300 K": 0.167, "400 K": 0.169, "500 K": 0.17, "600 K": 0.171}, "notes_on_the_results": {"cautions": ["In cells 1, 2 and 6, some interpolated modes away from Γ are imaginary, and are left out."]}}, "minimum_thermal_conductivity": {"method": "Cahill and Pohl's formula, for comparison, with the speeds of sound from Voigt's averages of VASP's r²SCAN+rVV10 elastic constants. For those a learned potential proposed how the ions follow a strain.", "known_error": "It reads high. For about 35 chalcogenides, the value at 300 K was a median 1.3 times the measured one, and 1.1 to 2.1 for eight in ten. Such cells' Young's moduli average about 14% under the measured ones, so the speeds are probably a little low.", "longitudinal_and_transverse_speeds_km_per_s": [2.53, 1.35], "at_300_k_w_per_m_k": 0.32, "at_high_temperature_w_per_m_k": 0.33}, "thermodynamics": {"method": "Our harmonic sums over the same r²SCAN+rVV10 modes of our DFT code, at constant volume.", "known_error": "They weren't checked against measurements. They leave out anharmonicity, expansion, the glass transition and the configurational entropy.", "heat_capacity_j_per_g_k": {"100 K": 0.319, "150 K": 0.409, "200 K": 0.466, "250 K": 0.501, "300 K": 0.524, "400 K": 0.55, "500 K": 0.563, "600 K": 0.571}, "vibrational_entropy_at_300_k_j_per_k_and_mole_of_atoms": 33.4, "zero_point_energy_mev_per_atom": 39.9}, "vibrations": {"method": "Our sums over the same harmonic r²SCAN+rVV10 modes and Allen–Feldman diffusivities of our DFT code, with the cells pooled. A participation ratio is 1 where all atoms share a mode's energy equally.", "known_error": "They weren't checked against measurements. In four cells of various glasses, VASP's wavenumbers agreed within about 5 cm⁻¹ (root mean square). So small a cell describes the lowest band poorly, and overstates a localised mode's participation ratio.", "columns": ["per cent of the modes", "their mean diffusivity in mm²/s", "per cent of the conductivity at 300 K", "their mean participation ratio at Γ", "per cent of the infrared intensity at Γ, by the Born charges of cells 2, 3 and 5"], "by_wavenumber_per_cm": {"0 to 50": [11.6, 0.375, 40.7, 0.47, 0.4], "50 to 100": [17.9, 0.193, 31.9, 0.45, 1.7], "100 to 150": [13.7, 0.113, 14.1, 0.35, 4.0], "150 to 200": [11.6, 0.061, 6.3, 0.26, 5.5], "200 to 250": [7.1, 0.025, 1.5, 0.14, 3.3], "250 to 300": [4.7, 0.021, 0.8, 0.08, 25.0], "300 to 350": [11.2, 0.034, 2.9, 0.14, 36.8], "350 to 400": [10.3, 0.021, 1.6, 0.11, 15.3], "400 to 450": [3.1, 0.002, 0.0, 0.04, 3.1], "450 to 500": [6.8, 0.003, 0.1, 0.04, 3.2], "500 to 550": [1.5, 0.001, 0.0, 0.03, 0.4], "550 to 600": [0.4, 0.002, 0.0, 0.02, 0.5], "600 to 650": [0.1, 0.0, 0.0, 0.02, 0.4], "650 to 700": [0.1, 0.0, 0.0, 0.02, 0.4]}}, "dielectric_response": {"method": "Perturbation theory in r²SCAN+rVV10 by our DFT code, on one shifted k-point, with the ions' part from the harmonic modes at Γ. One soft mode can dominate that part in a cell, so these are medians over cells 2, 3 and 5.", "known_error": "These weren't checked against measurements, and defect levels in a quenched cell's gap can inflate them. In 99 chalcogenide cells the electronic constant was a median 6% above that of a method in VASP, and the static one 9%.", "electronic_dielectric_constant": 5.68, "static_dielectric_constant": 7.19, "mean_born_charges_e": {"As": 1.78, "S": -0.56}}, "run_times": ["r²SCAN+rVV10 relaxation, perturbation theory and Allen–Feldman sums in our DFT code, 3 runs (100 atoms): 465 to 570 s each on 16 vCPUs (AMD EPYC, Intel Xeon).", "r²SCAN+rVV10 relaxation, perturbation theory with a field and Allen–Feldman sums in our DFT code, 3 runs (100 atoms): 586 to 819 s each on 16 vCPUs (AMD EPYC)."]}